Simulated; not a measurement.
{"formula": "NaAg3Cl4", "space_group": "I-42m", "property": "effective masses", "method": {"name": "r²SCAN+rVV10 without spin–orbit coupling or phonons, as the bare bands' conductivity masses, averaged over each edge's carriers at 300 K", "program": "The DFT code and BoltzTraP2 26.3.1", "known_error": "In our tests against HSE06 with spin–orbit coupling, r²SCAN's mean masses were 8% off for the electrons of 12 semiconductors and 13% off for the holes of nine, which were mostly too light."}, "notes": ["A carrier's mass is the harmonic mean over directions.", "The distance to the next band is the least at one k-point, among the states within 0.1 eV of the edge.", "Coordinates of k are in the reciprocal axes of the conventional cell.", "The remaining notes are on the crystal's structure and ground state.", "r²SCAN+rVV10 puts Cu's and Ag's filled d levels too high, so such a compound's gap is typically 1 to 2 eV too narrow, and can close."], "caution": "The crystal's structure or ground state is in some doubt; see the notes after the results.", "structure": {"cell": {"a": 6.923, "c": 7.495}, "sites": [["Na", "2a", 0, 0, 0], ["Ag", "2b", 0, 0, 0.5], ["Ag", "4d", 0, 0.5, 0.25], ["Cl", "8i", 0.2449, 0.2449, 0.3676]], "relaxed_in": "r²SCAN+rVV10", "starting_structure": "a calculated one from the Alexandria database"}, "values": {"electron_mass_mₑ": 0.33, "electron_masses_by_direction_mₑ": {"in the ab plane": 0.3, "along c": 0.41}, "electron_density_of_states_mass_mₑ": 0.33, "effective_density_of_conduction_states_at_300_K_per_cm3": 4.7e+18, "conduction_bottom_at": "Γ", "distance_to_the_next_conduction_band_eV": 1.8, "hole_mass_mₑ": 1.7, "hole_masses_by_direction_mₑ": {"in the ab plane": 1.4, "along c": 2.9}, "hole_density_of_states_mass_mₑ": 1.6, "effective_density_of_valence_states_at_300_K_per_cm3": 5.2e+19, "valence_top_at": "zone-boundary point k = (0, 0, 1)", "distance_to_the_next_valence_band_eV": 0.32}, "ground_state": {"method": "r²SCAN+rVV10", "program": "dft", "energy_above_hull_meV_per_atom": 72, "magnetic_order": "none"}, "notes_on_the_results": {"notes": ["The remaining notes are on the crystal's structure and ground state.", "The crystal's relaxation moved far from the starting structure."]}, "run_times": {"this_property": ["r²SCAN+rVV10 single point with band energies, 3 runs (8 atoms, 75 k-points): from 7 s (bands at 40 k-points) to 10 s (bands at 76 k-points) on 4 vCPUs (AMD EPYC), summing to 24 s.", "r²SCAN+rVV10 single point with band energies, 3 runs (8 atoms, 75 k-points): from 16 s to 20 s (both of those: bands at 320 k-points) on 16 vCPUs (Intel Xeon), summing to 56 s.", "BoltzTraP2, band interpolation and Boltzmann transport (8 atoms, 3 bands, 314 irreducible k-points): 14 s on 4 vCPUs (AMD EPYC).", "Together these used 17 vCPU-minutes."]}}